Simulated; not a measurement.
{"formula": "MgAgAu2", "space_group": "Pmmn", "property": "optical response and colour of a metal", "method": {"name": "r²SCAN", "program": "dft", "known_error": "In our tests on 21 metals, its reflectance near 633 nm missed the measured one by 4 percentage points in the median, but by 19 to 28 in copper, TiN and AuAl₂, and in an earlier test by 38 in VN."}, "notes": ["The spectrum is that of independent particles, without local fields or spin–orbit coupling. The free electrons' damping isn't calculated, but taken as 0.1 eV. The transitions between bands are smeared by 0.1 eV, and their lifetimes, which would smooth peaks and dips, are left out.", "A reflectance is a flat surface's at normal incidence, and the colour is that of its mirror reflection in daylight. They and ε are means over polarisations. The film is free-standing and has that mean ε, and the sunlight is AM1.5G. The sphere is far smaller than the wavelength, and a value for a range is a mean over photon energy.", "r²SCAN puts the filled d bands of Ag and Au too high, so any transitions from them begin too low, in a true metal by some tenths of an eV.", "The lowest plasmon is taken as the first energy at which ε₁ rises through zero with an ε₂ under 2, or under 5 if that zero is sharp."], "caution": "The crystal's structure or ground state is in some doubt; see the notes after the results.", "structure": {"origin_choice": 2, "cell": {"a": 4.752, "b": 5.82, "c": 5.012}, "sites": [["Mg", "2a", 0.25, 0.25, 0.1781], ["Ag", "2b", 0.25, 0.75, 0.1746], ["Au", "4e", 0.25, -0.0006, 0.6794]], "relaxed_in": "r²SCAN", "starting_structure": "a calculated one from the Alexandria database"}, "values": {"unscreened_plasma_energy_of_free_electrons_eV": 7.64, "least_unscreened_plasma_energy_over_polarisations_eV": 7.2, "polarisation_of_plasmon_and_onset": "along a", "lowest_plasmon_eV": null, "interband_onset_eV": null, "reflectance_percent": {"450 nm": 75, "550 nm": 84, "633 nm": 87, "650 nm": 87}, "permittivity_at_633_nm": {"ε1": -21, "ε2": 7.8}, "interband_ε2": {"0.5 eV": 54, "0.75 eV": 61, "1 eV": 35, "1.25 eV": 30, "1.5 eV": 16, "2 eV": 6.7, "3 eV": 3.7, "5 eV": 3.8}, "plasmonic_quality_−ε1/ε2_at_633_nm": 2.7, "colour_CIELAB": {"L*": 94, "a*": -1, "b*": 7, "C*": 7}, "sunlight_absorbed_by_an_opaque_piece_percent": 16, "daylight_through_a_10_nm_film_percent": 37, "width_of_hyperbolic_range_eV": 0.0, "absorption_of_a_small_sphere_in_water_um2_per_um3": {"400 to 700 nm": 24, "700 to 1350 nm": 1.6}, "mean_interband_ε2_from_800_to_2500_nm": 40}, "ground_state": {"method": "r²SCAN", "program": "dft", "energy_above_hull_meV_per_atom": 1, "magnetic_order": "none"}, "notes_on_the_results": {"notes": ["The free electrons' plasma energy is 7.64 eV (8.3 along a, 7.3 along b and 7.2 along c). The plasmon is given for light polarised along a, where the crystal conducts best. That polarisation's ε₁ first rises through zero at 7.03 eV, but with an ε₂ of 2.5 that is too damped to count as a plasmon. With such a loss a zero counts only if its width is under a fifth of its energy, and this one's width is more than that energy. That polarisation has no plasmon up to 23 eV.", "Up to 8 eV, the mean ε₂ of the transitions between bands has a local peak of 4.9 at 4.2 eV. For light polarised along a, the ε₂ of the transitions between bands is already over 1 at 0.3 eV, the lowest energy that is looked at, so no onset is given.", "At 633 nm, depending on the polarisation, it reflects 85% along a, 90% along b and 85% along c, a contrast of 4 points by the unrounded values.", "The absorption of a small sphere of it in water has no strong, clear peak between 0.5 and 5 eV, but rises to 101 μm² per μm³ by 5 eV. The sphere's plasmon needs ε₁ near −3.5 and a small ε₂.", "From 6.49 eV to 7.08 eV, ε₁ is negative for one polarisation and positive for another. But to count as hyperbolic it has to be larger in size than ε₂ in both, and no such range is 0.05 eV wide. Within that stretch it comes nearest at 6.82 eV, where ε is −0.14 + 2.5i along a, 0.15 + 2.7i along b and −0.12 + 2.9i along c.", "The remaining notes are on the crystal's structure and ground state.", "Learned potentials relaxed some other structures of this formula and put them higher, and DFT didn't calculate them, so one may still be lower."]}, "run_times": {"this_property": ["r²SCAN single point with independent-particle optics (8 atoms, 420 k-points, 210-point k-mesh for the optics, 112 bands, k·p interpolation between the k-points): 77 s on 4 vCPUs (AMD EPYC)."]}}